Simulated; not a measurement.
{"formula": "CaAgSb", "space_group": "P-62m", "property": "Mössbauer parameters", "of": {"nucleus": "121Sb"}, "method": {"name": "r²SCAN", "program": "dft", "known_error": "These runs use's own PAW data, which differ from the ground state's."}, "notes": ["The parameters are for atoms at rest. Velocities are for the γ ray of 37.13 keV. The coupling is eQVzz, for the ground level's tabulated quadrupole moment Q of −543 mb (Stone, IAEA, INDC(NDS)-0833, 2021). A site's number counts its element's sites in the structure's order.", "Spin–orbit coupling is left out, which can move the gradients at and beside Sb. In our tests it moved some heavy elements' by next to nothing, and Bi's in Bi₂Se₃ by over half.", "The remaining notes are on the crystal's structure and ground state.", "The ground state's two gaps alone don't show whether spin–orbit coupling has inverted the bands."], "caution": "The crystal's structure or ground state is in some doubt; see the notes after the results.", "values": {"sites": {"Sb1": {"isomer_shift_mm_per_s": 1.15, "quadrupole_coupling_mm_per_s": -5.89, "Vzz_1e21_V_per_m2": 13.4, "asymmetry": 0, "Vzz_axis": "along c"}, "Sb2": {"isomer_shift_mm_per_s": 1.46, "quadrupole_coupling_mm_per_s": 7.35, "Vzz_1e21_V_per_m2": -16.8, "asymmetry": 0, "Vzz_axis": "along c"}}, "mean_isomer_shift_mm_per_s": 1.36}, "structure": {"cell": {"a": 7.529, "c": 4.547}, "sites": [["Ca", "3f", 0.42, 0, 0], ["Ag", "3g", 0.7532, 0, 0.5], ["Sb", "1a", 0, 0, 0], ["Sb", "2d", "1/3", "2/3", 0.5]], "relaxed_in": "r²SCAN", "starting_structure": "a calculated one from the Open Quantum Materials Database"}, "ground_state": {"method": "r²SCAN", "program": "dft", "energy_above_hull_meV_per_atom": 0, "magnetic_order": "none"}, "notes_on_the_results": {"notes": ["By Löwdin's projections in the DFT code, Sb1's valence shell holds 1.65 s and 4.24 p electrons, of which the p orbital along the axis of Vzz holds 1.37 electrons, and the two across it 1.44 each on average; Sb2's valence shell holds 1.58 s and 4.23 p electrons, of which the p orbital along the axis of Vzz holds 1.47 electrons, and the two across it 1.38 each on average. These counts move charge from anions to cations, so they compare only between sites with like neighbours, and to about 0.03 electron. In our tests an imbalance of under 0.2 electron followed the gradient poorly. In a few test crystals an s electron was worth about −19 mm/s of shift, and a p electron +1.", "The isomer shift is against InSb, from the density at the nucleus by a straight line that is fitted to the measured shifts of 16 sites. How well it ranks similar crystals hasn't been tested.", "The remaining notes are on the crystal's structure and ground state.", "The ground state's bands, in r²SCAN, touch or overlap only slightly, and that functional can close a real gap."]}, "run_times": {"this_property": ["r²SCAN single point with electric field gradients (9 atoms, 2,178 k-points): 1.7 min on 4 vCPUs (Intel Xeon).", "r²SCAN single point with electric field gradients on a coarser k-mesh as a check (9 atoms, 1,134 k-points): 94 s on 4 vCPUs (Intel Xeon).", "r²SCAN single point (9 atoms, 200 k-points): 34 s on 4 vCPUs (Intel Xeon).", "Together these used 15 vCPU-minutes."]}}